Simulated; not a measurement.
{"subject": "Segregation of N as an interstitial to the coincidence interface of Al-terminated θ-CuAl2(001) with two sheets of graphene", "series": ["Guests as interstitials at the coincidence interface of Al-terminated θ-CuAl2(001) with two sheets of graphene, in which the guest changes", "N as an interstitial at the interfaces of CuAl2 (θ phase), in which the other material or the faces that meet changes"], "method": "Plane-wave PAW r²SCAN+rVV10, at a cutoff of 510 eV, with no spin–orbit coupling, zero-point energy or entropy. The periodic cell has 170 sites and one guest for every 1.08 nm² of the interface, 8.5 Å from its images. Its size is fixed, and its second interface, whose atoms are held, is 13.3 Å away across the CuAl2. The learned potential PET-MAD proposed forms at the interface from 66 starts. r²SCAN+rVV10 relaxed 7 of those forms, mostly the likeliest to be lowest. The perfect crystal, in a cell of 96 sites, was searched likewise. Throughout, the perfect crystal included, the guest is an added atom. It may prefer another sort of site, which isn't compared here. A guest beside a vacancy wasn't tried, and a large one may lie lower there. Nor was it tried on the sites of the C or inside that, where it may lie lower. Relaxations ran to 0.015 eV/Å, looser than the program's default, on 5 k-points with a Gaussian smearing of 0.25 eV. Each energy is a single point on 27 k-points, at a smearing of 0.15 eV, with a search for lower electronic states, extrapolated to no smearing. In those the program solves a few k-points and interpolates to the rest, which isn't its default, and the search's trials take a coarser mesh. The other cells' meshes are about as dense. The other methods are such single points on r²SCAN+rVV10's lowest structures, scaled to their own volume of CuAl2: rev-vdW-DF2 (480 eV, lengths × 1.0121) and RPBE+D4 (480 eV, lengths × 0.9952). Neighbours are an element's atoms up to 1.25 times as far as its nearest. A Bader charge is left out where the program warned that the basins are ill-defined. A segregation energy is a form's energy less that of the guest's lowest form in the perfect crystal, so a negative one means that the interface binds it. Whether the guest would dissolve or precipitate isn't tested.", "known_errors": "In our tests on 6 cases at interfaces, twice the area moved the lowest segregation energy by 0.04 eV on average (8% of the mean size, and at most 0.11 eV), and the change in the work of separation by 0.07 eV on average (8% of the mean size, and at most 0.18 eV). Harder searches on other potentials found a form over 0.05 eV lower, in the bulk or at the interface, in none of 20 random cases, and on the faces in 4 of 20. None of those tests had a compound wire or SiO2. An added guest in a conducting compound has many forms. ", "lab_check": "Too few measurements could be compared to pass or fail our segregation energies at interfaces. Against the only one, a loosely measured enthalpy at Al's interface with Al₂O₃, r²SCAN bound the guest too weakly, by 57% of the measured size.", "clean_interface": {"method": "r²SCAN+rVV10", "surface_cells_of_wire_and_partner": [3, 20], "angle_between_their_shortest_lattice_vectors_deg": 15.0, "wire_strain_percent": 0, "partner_principal_strains_percent": [3.5, -0.4], "wire_thickness_A": 13.3, "partner_thickness_A": 6.5, "wire_atoms_in_a_full_layer": 18, "wire_atoms_added_at_the_interface": 0, "wires_outer_layers": [{"atoms": 12, "spacing_from_the_partners_first_layer_A": 3.49}, {"atoms": 6, "spacing_from_the_partners_first_layer_A": 4.45}], "pairs_across_the_interface": {"Al-C": {"shortest_A": 3.5}, "Cu-C": {"shortest_A": 4.48}}, "work_of_separation_J_m2": 0.35, "work_of_parting_one_layer_within_the_wire_J_m2": 2.4, "found_by": "learned potentials' searches over translations and the number of the wire's formula units, with the lowest forms relaxed in r²SCAN+rVV10. The orientation and termination were chosen, and the interface was kept sharp."}, "doubts": ["Some of these results are doubtful; see the notes after them."], "in_the_perfect_crystal": [{"form": "interstitial", "r²SCAN+rVV10": {"nearest_site_of_the_clean_cell_A": 1.8, "guest_to_neighbours_A": {"Al": [1.88, 1.89, 1.89, 1.89]}, "guest_Voronoi_volume_A3": 10.1, "largest_move_of_the_host_A": 0.15, "guest_Hirshfeld_moment_muB": 0.0}, "rev-vdW-DF2": {"guest_Hirshfeld_moment_muB": 0.0}, "RPBE+D4": {"guest_Hirshfeld_moment_muB": 0.0}}], "at_the_interface": [{"form": "interstitial, 0.8 Å from the plane", "such_places_per_nm2": 0.93, "r²SCAN+rVV10": {"nearest_site_of_the_clean_cell_A": 1.72, "guest_to_neighbours_A": {"Al": [1.82, 1.82, 1.87]}, "guest_Voronoi_volume_A3": 13.1, "largest_move_of_the_host_A": 0.56, "guest_Bader_charge_e": -2.37, "guest_Hirshfeld_moment_muB": 0.0, "segregation_energy_eV": 0.09}, "rev-vdW-DF2": {"guest_Hirshfeld_moment_muB": 0.0}, "RPBE+D4": {"guest_Hirshfeld_moment_muB": 0.0}}, {"form": "interstitial, 0.8 Å from the plane", "such_places_per_nm2": 0.93, "r²SCAN+rVV10": {"nearest_site_of_the_clean_cell_A": 1.72, "guest_to_neighbours_A": {"Al": [1.82, 1.82, 1.87]}, "guest_Voronoi_volume_A3": 13.1, "largest_move_of_the_host_A": 0.57, "guest_Bader_charge_e": -2.37, "guest_Hirshfeld_moment_muB": 0.0, "segregation_energy_eV": 0.1}}, {"form": "interstitial, 0.8 Å from the plane", "such_places_per_nm2": 1.86, "r²SCAN+rVV10": {"nearest_site_of_the_clean_cell_A": 1.67, "guest_to_neighbours_A": {"Al": [1.82, 1.82, 1.87]}, "guest_Voronoi_volume_A3": 13.1, "largest_move_of_the_host_A": 0.56, "guest_Bader_charge_e": -2.38, "guest_Hirshfeld_moment_muB": 0.0, "segregation_energy_eV": 0.15}}, {"form": "interstitial, 0.8 Å from the plane", "such_places_per_nm2": 1.86, "r²SCAN+rVV10": {"nearest_site_of_the_clean_cell_A": 1.72, "guest_to_neighbours_A": {"Al": [1.82, 1.82, 1.87]}, "guest_Voronoi_volume_A3": 13.0, "largest_move_of_the_host_A": 0.55, "guest_Bader_charge_e": -2.39, "guest_Hirshfeld_moment_muB": 0.0, "segregation_energy_eV": 0.15}}, {"form": "interstitial, 0.8 Å from the plane", "such_places_per_nm2": 1.86, "r²SCAN+rVV10": {"nearest_site_of_the_clean_cell_A": 1.69, "guest_to_neighbours_A": {"Al": [1.82, 1.82, 1.87]}, "guest_Voronoi_volume_A3": 13.0, "largest_move_of_the_host_A": 0.56, "guest_Bader_charge_e": -2.38, "guest_Hirshfeld_moment_muB": 0.0, "segregation_energy_eV": 0.15}}, {"form": "interstitial, 0.8 Å from the plane", "such_places_per_nm2": 1.86, "r²SCAN+rVV10": {"nearest_site_of_the_clean_cell_A": 1.67, "guest_to_neighbours_A": {"Al": [1.81, 1.82, 1.87]}, "guest_Voronoi_volume_A3": 12.9, "largest_move_of_the_host_A": 0.57, "guest_Bader_charge_e": -2.39, "guest_Hirshfeld_moment_muB": 0.0, "segregation_energy_eV": 0.18}}], "lowest_form": {"segregation_energy_eV": {"r²SCAN+rVV10": 0.09, "rev-vdW-DF2": 0.2, "RPBE+D4": 0.04}, "agreement": "In r²SCAN+rVV10 and rev-vdW-DF2 the guest prefers the bulk. In RPBE+D4 the value is within 0.05 eV of zero. They span 0.16 eV, or 80% of the largest."}, "cohesion": {"method": "The cell is parted between its two materials by 13 Å of vacuum, with a dipole correction, and relaxed. The change in the work of separation is the guest's energy on the faces less that in its lowest form at the interface (Rice and Wang's measure), so a positive one strengthens it and a negative one embrittles it. This is ideal brittle parting, with no plasticity, and it matters only as far as the guest gathers there. r²SCAN+rVV10 relaxed 6 of the potential's forms on the faces. The two materials stay joined at the cell's second interface.", "lab_check": "This sort missed its lab check, of the sign of a guest's effect on adhesion. With the guest in the lowest form that counted on either face, r²SCAN (in some cases r²SCAN+rVV10) had the right sign in 12 of 13 cases where it lowers a measured adhesion, and in 6 of 11 where it raises one (3 of 11 before we found values on oxides' faces unsound, and stopped counting them). With the guest kept on the wire's face those were 9 of 13 and 9 of 11. Most of the measurements are loose, and a bare face can be far more reactive than a real one.", "doubts": ["Some of these results are doubtful; see the notes after them."], "with_the_guest_on_the_face_of_the_wire": {"form": "added, 1.0 Å beyond the outermost plane of the face of CuAl2", "r²SCAN+rVV10": {"guest_to_neighbours_A": {"Al": [1.83, 1.83, 1.88]}, "largest_move_of_the_host_A": 0.63, "guest_Bader_charge_e": -2.4, "guest_Hirshfeld_moment_muB": 0.0, "change_in_work_function_eV": 0.21, "segregation_energy_eV": -0.05}, "rev-vdW-DF2": {"guest_Hirshfeld_moment_muB": 0.0}, "RPBE+D4": {"guest_Hirshfeld_moment_muB": 0.0}, "change_in_work_of_separation_eV_per_guest": {"r²SCAN+rVV10": -0.14, "rev-vdW-DF2": -0.12, "RPBE+D4": -0.09}, "at_this_coverage": {"r²SCAN+rVV10": {"J_m2": -0.02, "percent_of_the_clean_work": -6.0}}, "agreement": "The methods agree on the sign. In r²SCAN+rVV10, rev-vdW-DF2 and RPBE+D4 it lowers the work of separation of the interface. They span 0.05 eV, or 36% of the largest."}, "with_the_guest_on_the_face_of_the_other_material": {"form": "added, 1.5 Å beyond the outermost plane of the face of C", "r²SCAN+rVV10": {"guest_to_neighbours_A": {"C": [1.44, 1.44]}, "largest_move_of_the_host_A": 1.44, "guest_Bader_charge_e": -0.65, "guest_Hirshfeld_moment_muB": 0.54, "change_in_work_function_eV": 0.68, "segregation_energy_eV": 5.57}, "rev-vdW-DF2": {"guest_Hirshfeld_moment_muB": 0.43}, "RPBE+D4": {"guest_Hirshfeld_moment_muB": 0.43}, "change_in_work_of_separation_eV_per_guest": {"r²SCAN+rVV10": 5.48, "rev-vdW-DF2": 5.11, "RPBE+D4": 5.36}, "at_this_coverage": {"r²SCAN+rVV10": {"J_m2": 0.82, "percent_of_the_clean_work": 233.0}}, "agreement": "The methods agree on the sign. In r²SCAN+rVV10, rev-vdW-DF2 and RPBE+D4 it raises the work of this parting, which isn't the easiest. They span 0.37 eV, or 7% of the largest."}, "notes_on_the_results": {"doubts": ["In RPBE+D4, on the faces, the program questioned a state or an energy (dispersion_reference_change).", "In r²SCAN+rVV10, on the faces, the final single point has forces of up to 0.47 eV/Å, so the form may lie somewhat lower."]}}, "structure": {"about": "The lowest form at the interface, relaxed in r²SCAN+rVV10, in Å, from the guest outwards. The interface is normal to z.", "cell": [[5.99, 5.99, 0.0], [-11.981, 5.99, 0.0], [-0.42, -0.42, 19.72]], "atoms": "N 0.00 0.00 0.00; Al 0.58 -1.51 -0.83; Al -1.51 0.57 -0.85; Al 1.23 1.23 -0.69; C -0.09 -0.07 2.72; C 1.30 -0.47 2.71; C -0.49 1.32 2.70; C -1.09 -1.07 2.69; Cu 2.51 -0.47 -2.02; Cu -0.48 2.52 -2.02; Al 0.46 0.47 -3.27; C 2.31 0.53 2.67; C 0.51 2.32 2.67; C 1.71 -1.87 2.66; C -0.69 -2.46 2.66; C -1.88 1.73 2.66; C -2.48 -0.67 2.66; Al -1.43 -1.42 -3.14; C 1.90 1.92 2.66; Cu -0.55 -3.43 -1.85; Cu -3.44 -0.54 -1.85; C 0.71 -2.87 2.64; C -2.88 0.72 2.64; Al -2.85 -2.83 -0.99; Al 3.43 -2.46 -0.92; Al -2.48 3.44 -0.92; Al 1.54 -2.50 -3.21; Al -2.51 1.55 -3.21; Al 4.42 0.52 -0.89; C 3.70 0.12 2.63; C 0.11 3.72 2.63; C 3.10 -2.27 2.64; C -1.69 -3.47 2.64; C -3.48 -1.67 2.64; Al 1.57 -4.31 -0.90; C -2.29 3.12 2.64; Al -4.32 1.59 -0.90; C 2.91 2.92 2.64; Al 3.45 1.57 -3.25; Al 1.56 3.46 -3.25; C 4.11 -1.27 2.63; C -1.28 4.12 2.63; Cu 2.53 -0.47 -4.41; Cu -0.48 2.55 -4.40; C 1.11 -4.26 2.62; C -4.28 1.13 2.62; C 4.71 1.13 2.62; Cu -0.49 -3.46 -4.33; Cu -3.47 -0.47 -4.33; C -4.88 -1.27 2.62; C 3.51 -3.66 2.63; C -3.68 3.52 2.63; Al 4.58 -1.41 -3.20; Al 0.48 -1.42 -5.57; Al -5.49 -1.55 -0.89; Al -1.43 0.49 -5.57; Al -1.42 4.59 -3.20; C -5.28 0.13 2.62; C 2.51 -4.67 2.62; C -4.68 2.52 2.62; Al 1.56 1.57 -5.60; C 0.86 0.87 5.92; C 1.25 -0.53 5.95; C -0.54 1.26 5.95; C 0.25 -1.53 5.91; C -1.54 0.26 5.91; C -1.14 -1.13 5.91; C 5.50 -1.67 2.62; Al -5.49 0.47 -3.14; Al 3.46 -4.41 -3.10; Al -4.42 3.48 -3.10; C 1.86 1.87 5.91; Al 6.32 -1.28 -0.93; Al -2.49 -2.48 -5.55; C 2.65 -0.93 5.97; C -0.94 2.67 5.97; C 0.67 -2.92 5.93; C -2.93 0.68 5.93; C -2.14 -2.13 5.93; C 6.10 0.72 2.62; C 4.90 -4.07 2.62; C 3.25 1.46 5.92; C 1.45 3.26 5.92; C 3.66 0.08 5.92; C 0.07 3.67 5.92; Al 3.48 -2.51 -5.55; Al -2.53 3.50 -5.55; C 6.50 -0.67 2.62; C 3.06 -2.33 5.92; C -2.34 3.07 5.92; C 2.05 -3.33 5.91; C -3.34 2.07 5.91; C -1.74 -3.52 5.97; C -3.53 -1.73 5.97; C 5.90 -3.06 2.62; Cu -6.46 2.52 -1.80; C -0.34 -3.93 5.99; C -3.94 -0.33 5.99; Al 6.45 0.51 -3.14; C -6.68 0.53 2.62; Al 4.58 0.49 -5.57; Cu 2.53 -0.47 -6.77; Cu -0.48 2.54 -6.77; Al 1.55 -4.43 -5.52; Al -4.44 1.56 -5.52; Al -7.29 0.35 -0.92; Cu -0.47 -3.46 -6.73; Cu -3.47 -0.45 -6.73; C 5.05 -0.33 5.90; C 4.45 -2.72 5.93; C -2.73 4.46 5.93; C 2.46 -4.72 5.91; Al -5.51 -1.40 -5.57; C -4.73 2.47 5.91; C -5.34 0.07 5.93; Al 0.48 0.49 -7.95; C -7.68 -0.47 2.62; Cu -6.47 2.51 -4.28; Al -1.41 -1.40 -7.92; C 5.45 -1.72 5.91; C -5.73 1.46 5.94; C 7.90 -1.07 2.62; Al 1.58 -2.52 -7.92; Al -2.52 1.59 -7.92; C 6.05 0.66 5.93; Cu 2.15 -0.85 8.22; Cu -0.86 2.16 8.22; Al 6.48 -1.46 -5.50; Cu 8.50 -0.45 -1.80; C -6.33 -0.93 5.90; C 3.84 -5.13 5.93; C 4.85 -4.12 5.98; Al 3.48 1.60 -7.92; Al 1.58 3.49 -7.92; Cu -0.85 -3.84 8.22; Cu -3.85 -0.84 8.22; Al 4.57 -1.44 -7.92; Al -1.45 4.58 -7.92; C 8.90 -0.07 2.62; Al -7.46 0.50 -5.50; C 6.84 -2.14 5.93; Cu 5.51 -3.48 -6.70; Cu 2.54 -0.45 -9.14; Cu -0.47 2.55 -9.14; Cu 8.49 -0.46 -4.28; C 7.44 0.27 5.94; Al 1.18 1.19 9.47; Al 0.08 -1.81 9.47; Al -1.82 0.09 9.47; Al -5.53 0.48 -7.90; Al 3.46 -4.43 -7.90; Al -4.44 3.47 -7.90; C -7.73 -0.53 5.91; Cu -0.46 -3.45 -9.13; Cu -3.46 -0.45 -9.13; C 7.85 -1.13 5.98; Al 6.45 0.48 -7.90; Al -2.91 -2.90 9.47; Al 4.17 0.09 9.47; Al 3.02 -2.94 9.48; Al -2.95 3.04 9.48; Cu 5.01 -3.96 8.23; Al 1.14 -4.86 9.47; Al -4.87 1.15 9.47; Cu 8.49 -0.47 -6.70; Cu 5.49 -3.49 -9.11; Al -5.91 -1.81 9.47; Al 6.00 -1.88 9.48; Cu 8.01 -0.97 8.23; Al -7.89 0.02 9.48; Cu 8.48 -0.49 -9.11"}, "notes_on_the_results": {"doubts": ["In RPBE+D4, at the interface, the program questioned a state or an energy (dispersion_reference_change)."]}, "run_times": ["r²SCAN+rVV10 stresses of the perfect crystal, for its lattice, in the DFT code (6 atoms): 122 s on 16 vCPUs (AMD EPYC).", "relaxations with the learned potential PET-MAD, which propose the guest's sites, 4 runs (96 to 170 atoms): 125 to 563 s each on 16 vCPUs (AMD EPYC, Intel Xeon).", "r²SCAN+rVV10 relaxation, 29 runs (96 to 171 atoms): 73 to 6,798 s each on 8 vCPUs (AMD EPYC, AMD EPYC 9755, Intel Xeon).", "r²SCAN+rVV10 single point, with a search for lower electronic states, in the DFT code, 2 runs (96 to 97 atoms): 345 to 580 s each on 8 vCPUs (AMD EPYC, Intel Xeon).", "rev-vdW-DF2 stresses of the perfect crystal, for its lattice, in the DFT code (6 atoms): 88 s on 16 vCPUs (AMD EPYC).", "rev-vdW-DF2 single point, with a search for lower electronic states, in the DFT code, 2 runs (96 to 97 atoms): 200 to 466 s each on 8 vCPUs (AMD EPYC).", "RPBE+D4 stresses of the perfect crystal, for its lattice, in the DFT code (6 atoms): 64 s on 16 vCPUs (AMD EPYC).", "RPBE+D4 single point, with a search for lower electronic states, in the DFT code, 2 runs (96 to 97 atoms): 199 to 1,047 s each on 8 vCPUs (AMD EPYC, Intel Xeon).", "r²SCAN+rVV10 single point, with a search for lower electronic states, in the DFT code, 10 runs (170 to 171 atoms): 316 to 2,686 s each on 16 vCPUs (AMD EPYC, Intel Xeon).", "rev-vdW-DF2 single point, with a search for lower electronic states, in the DFT code, 4 runs (170 to 171 atoms): 225 to 890 s each on 16 vCPUs (AMD EPYC, Intel Xeon).", "RPBE+D4 single point, with a search for lower electronic states, in the DFT code, 4 runs (170 to 171 atoms): 289 to 503 s each on 16 vCPUs (AMD EPYC, AMD EPYC 9755, Intel Xeon).", "r²SCAN+rVV10 single point, with a search for lower electronic states, in the DFT code, in which at least one calculation stopped for want of memory (171 atoms): 2,556 s on 16 vCPUs (Intel Xeon).", "r²SCAN+rVV10 single point, with a search for lower electronic states, in the DFT code (171 atoms): 1,453 s on 32 vCPUs (Intel Xeon).", "rev-vdW-DF2 single point, with a search for lower electronic states, in the DFT code (171 atoms): 516 s on 32 vCPUs (Intel Xeon).", "RPBE+D4 single point, with a search for lower electronic states, in the DFT code (171 atoms): 317 s on 32 vCPUs (AMD EPYC)."]}